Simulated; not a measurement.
{"series": "Hyperfine couplings: single H atoms in oxygen vacancies in amorphous In–Zn oxide (In:Zn = 5:1)", "what_changes": "the site", "about": "These values are gathered from the members' own records, and the series may have further members that aren't given here. A pair of members is compared in the methods that have both. The methods disagree on it if two put it in opposite orders, each by more than any stated margin, and it's otherwise too close to tell if one is within that margin. Signs are counted likewise. A percentage is null where the mean size is within the margin. Agreement between methods doesn't show that they're right.", "quantities": [{"quantity": "the standard deviation of the whole ESR pattern at charge 0 (with one electron trapped on metals), in mT", "methods_and_checks": ["Plane-wave PAW DFT in VASP 6.6.1, with the potentials In_d, Ga_d_GW, Zn, O and H, at 450 eV, in a periodic amorphous cell of about 72 metal atoms, made self-consistent at the one k-point (¼, ¼, ¼). Each run begins with a rough one in PBEsol, which in a charged cell gives a BRMIX warning, as it starts from neutral atoms. Every run is a single point at a structure that r²SCAN relaxed in our DFT code, in a cell that a learned potential had quenched. A defect's structure is a minimum from a search about one site. It needn't be the lowest there, nor its charge the stable one. The cell has one defect for about 100 O, and a uniform background cancels any charge. Its O are matched to the perfect film's by the least movement, which also names any vacant site, and a distance from the defect is from the nearest of that site and its H. r²SCAN and LAK are meta-GGAs, and HSE06 is a screened hybrid. A hyperfine coupling, as ESR or ENDOR sees it, is between the cell's one unpaired electron and a nucleus, with the atoms at rest, scalar relativity and no spin–orbit coupling. It has an isotropic (Fermi contact) part and a dipolar one, and its principal values include both. The core's polarisation is included for O, and left out for the metals. The nuclear g-factors are 5.586 for ¹H, −0.758 for ¹⁷O, 1.231 for ¹¹⁵In, 1.344 for ⁶⁹Ga and 0.350 for ⁶⁷Zn, from PySCF's table. An atom's spin is that within its own sphere, so the atoms' spins add up to less than one, and H's small sphere holds only about 37% of a neutral H atom's. The spread is the share of the atoms over which the spin lies, by the participation ratio of their spins' sizes. The pattern's standard deviation is that in field of all the ESR lines together, resolved splittings included, from the couplings of all the cell's In, Ga and H, taken as those isotopes, over all directions, at a g of 2 and in a much greater field. It isn't one line's width, and where one nucleus gives most of it, ESR may see separate lines. In, Ga and Zn count as bonded to O within 2.65, 2.35 and 2.5 Å, and to H within 2.45, 2.2 and 2.25, and H to O within 1.3. Such a form is almost never the stable one, and many sites have none. Of about 2,100, 99% lay over the mean of the two neighbouring charges in HSE06, and a neutral H atom by 1.7 to 3.2 eV. In eight small radicals in r²SCAN, each element's largest principal values were on average within 3% of those of PySCF with all electrons. In another, whose spin lies in a p orbital of O, r²SCAN's isotropic part there was 50% too large, and HSE06's 4%. At a Zn with spin in its d shell, the core's term that is left out can exceed the isotropic coupling. In six defects' cells in r²SCAN, four k-points moved the largest isotropic coupling by at most 3%, though in three the gap closed, so a larger cell, which wasn't tried, might not hold the electron so. LAK's and HSE06's values are at r²SCAN's structure, and would differ at their own. No second code has repeated a film. Against the largest principal values at ten nuclei, of interstitial Zn in ZnSe, H in CaF₂, muonium in MgO and the radicals ZnH, GaO and InO, HSE06's median miss was 5%, with eight within 30%, which passes our bars of 15% and three quarters. r²SCAN's was 5%, and LAK's 6%. But the only Ga and In among them, in GaO and InO, were 46 and 68% too small in HSE06, 30 and 44% in r²SCAN, and 10 and 12% in LAK. We found no measured coupling of a vacancy, or in a film."], "members": [{"member": "cell 2, site 81", "note": "Its form is shallow in r²SCAN, and may ionise in a larger cell."}, {"member": "cell 4, site 96", "note": "Its form is shallow in r²SCAN, and may ionise in a larger cell.", "r²SCAN": 168.8, "LAK": 171.1, "HSE06": 187.8}, {"member": "cell 5, site 113", "note": "Its form is shallow in r²SCAN, and may ionise in a larger cell.", "r²SCAN": 348.4, "LAK": 367.1, "HSE06": 379.6}, {"member": "cell 6, site 133", "note": "Its form is shallow in r²SCAN, and may ionise in a larger cell. Its form lies over another that a wider search found at its site.", "r²SCAN": 427.3, "LAK": 447.1, "HSE06": 454.3}, {"member": "cell 6, site 133, from a later search", "note": "Its form is shallow in r²SCAN, and may ionise in a larger cell. Its form lies over another that a wider search found at its site.", "r²SCAN": 350.5, "LAK": 359.3, "HSE06": 370.0}, {"member": "cell 7, site 101", "note": "Its form is shallow in r²SCAN, and may ionise in a larger cell. Its form is a separate and much higher structure. Its form relaxes to another structure in HSE06, and ionises."}, {"member": "cell 7, site 89", "note": "Its form is shallow in r²SCAN, and may ionise in a larger cell."}]}, {"quantity": "¹H's isotropic coupling at an H that isn't a hydroxyl's at charge 0 (with one electron trapped on metals), in MHz", "methods_and_checks": ["Plane-wave PAW DFT in VASP 6.6.1, with the potentials In_d, Ga_d_GW, Zn, O and H, at 450 eV, in a periodic amorphous cell of about 72 metal atoms, made self-consistent at the one k-point (¼, ¼, ¼). Each run begins with a rough one in PBEsol, which in a charged cell gives a BRMIX warning, as it starts from neutral atoms. Every run is a single point at a structure that r²SCAN relaxed in our DFT code, in a cell that a learned potential had quenched. A defect's structure is a minimum from a search about one site. It needn't be the lowest there, nor its charge the stable one. The cell has one defect for about 100 O, and a uniform background cancels any charge. Its O are matched to the perfect film's by the least movement, which also names any vacant site, and a distance from the defect is from the nearest of that site and its H. r²SCAN and LAK are meta-GGAs, and HSE06 is a screened hybrid. A hyperfine coupling, as ESR or ENDOR sees it, is between the cell's one unpaired electron and a nucleus, with the atoms at rest, scalar relativity and no spin–orbit coupling. It has an isotropic (Fermi contact) part and a dipolar one, and its principal values include both. The core's polarisation is included for O, and left out for the metals. The nuclear g-factors are 5.586 for ¹H, −0.758 for ¹⁷O, 1.231 for ¹¹⁵In, 1.344 for ⁶⁹Ga and 0.350 for ⁶⁷Zn, from PySCF's table. An atom's spin is that within its own sphere, so the atoms' spins add up to less than one, and H's small sphere holds only about 37% of a neutral H atom's. The spread is the share of the atoms over which the spin lies, by the participation ratio of their spins' sizes. The pattern's standard deviation is that in field of all the ESR lines together, resolved splittings included, from the couplings of all the cell's In, Ga and H, taken as those isotopes, over all directions, at a g of 2 and in a much greater field. It isn't one line's width, and where one nucleus gives most of it, ESR may see separate lines. In, Ga and Zn count as bonded to O within 2.65, 2.35 and 2.5 Å, and to H within 2.45, 2.2 and 2.25, and H to O within 1.3. Such a form is almost never the stable one, and many sites have none. Of about 2,100, 99% lay over the mean of the two neighbouring charges in HSE06, and a neutral H atom by 1.7 to 3.2 eV. In eight small radicals in r²SCAN, each element's largest principal values were on average within 3% of those of PySCF with all electrons. In another, whose spin lies in a p orbital of O, r²SCAN's isotropic part there was 50% too large, and HSE06's 4%. At a Zn with spin in its d shell, the core's term that is left out can exceed the isotropic coupling. In six defects' cells in r²SCAN, four k-points moved the largest isotropic coupling by at most 3%, though in three the gap closed, so a larger cell, which wasn't tried, might not hold the electron so. LAK's and HSE06's values are at r²SCAN's structure, and would differ at their own. No second code has repeated a film. Against the largest principal values at ten nuclei, of interstitial Zn in ZnSe, H in CaF₂, muonium in MgO and the radicals ZnH, GaO and InO, HSE06's median miss was 5%, with eight within 30%, which passes our bars of 15% and three quarters. r²SCAN's was 5%, and LAK's 6%. But the only Ga and In among them, in GaO and InO, were 46 and 68% too small in HSE06, 30 and 44% in r²SCAN, and 10 and 12% in LAK. We found no measured coupling of a vacancy, or in a film."], "members": [{"note": "Its form is shallow in r²SCAN, and may ionise in a larger cell."}, {"note": "Its form is shallow in r²SCAN, and may ionise in a larger cell.", "r²SCAN": 21.0, "LAK": 15.0, "HSE06": 15.0}, {"note": "Its form is shallow in r²SCAN, and may ionise in a larger cell.", "r²SCAN": 40.0, "LAK": 34.0}, {"note": "Its form is shallow in r²SCAN, and may ionise in a larger cell. Its form lies over another that a wider search found at its site.", "r²SCAN": 27.0, "LAK": 22.0, "HSE06": 21.0}, {"note": "Its form is shallow in r²SCAN, and may ionise in a larger cell. Its form lies over another that a wider search found at its site.", "r²SCAN": 79.0}, {"note": "Its form is shallow in r²SCAN, and may ionise in a larger cell. Its form is a separate and much higher structure. Its form relaxes to another structure in HSE06, and ionises."}, {"note": "Its form is shallow in r²SCAN, and may ionise in a larger cell."}]}, {"quantity": "¹¹⁵In's isotropic coupling at the metal with the most spin at charge 0 (with one electron trapped on metals), in MHz", "methods_and_checks": ["Plane-wave PAW DFT in VASP 6.6.1, with the potentials In_d, Ga_d_GW, Zn, O and H, at 450 eV, in a periodic amorphous cell of about 72 metal atoms, made self-consistent at the one k-point (¼, ¼, ¼). Each run begins with a rough one in PBEsol, which in a charged cell gives a BRMIX warning, as it starts from neutral atoms. Every run is a single point at a structure that r²SCAN relaxed in our DFT code, in a cell that a learned potential had quenched. A defect's structure is a minimum from a search about one site. It needn't be the lowest there, nor its charge the stable one. The cell has one defect for about 100 O, and a uniform background cancels any charge. Its O are matched to the perfect film's by the least movement, which also names any vacant site, and a distance from the defect is from the nearest of that site and its H. r²SCAN and LAK are meta-GGAs, and HSE06 is a screened hybrid. A hyperfine coupling, as ESR or ENDOR sees it, is between the cell's one unpaired electron and a nucleus, with the atoms at rest, scalar relativity and no spin–orbit coupling. It has an isotropic (Fermi contact) part and a dipolar one, and its principal values include both. The core's polarisation is included for O, and left out for the metals. The nuclear g-factors are 5.586 for ¹H, −0.758 for ¹⁷O, 1.231 for ¹¹⁵In, 1.344 for ⁶⁹Ga and 0.350 for ⁶⁷Zn, from PySCF's table. An atom's spin is that within its own sphere, so the atoms' spins add up to less than one, and H's small sphere holds only about 37% of a neutral H atom's. The spread is the share of the atoms over which the spin lies, by the participation ratio of their spins' sizes. The pattern's standard deviation is that in field of all the ESR lines together, resolved splittings included, from the couplings of all the cell's In, Ga and H, taken as those isotopes, over all directions, at a g of 2 and in a much greater field. It isn't one line's width, and where one nucleus gives most of it, ESR may see separate lines. In, Ga and Zn count as bonded to O within 2.65, 2.35 and 2.5 Å, and to H within 2.45, 2.2 and 2.25, and H to O within 1.3. Such a form is almost never the stable one, and many sites have none. Of about 2,100, 99% lay over the mean of the two neighbouring charges in HSE06, and a neutral H atom by 1.7 to 3.2 eV. In eight small radicals in r²SCAN, each element's largest principal values were on average within 3% of those of PySCF with all electrons. In another, whose spin lies in a p orbital of O, r²SCAN's isotropic part there was 50% too large, and HSE06's 4%. At a Zn with spin in its d shell, the core's term that is left out can exceed the isotropic coupling. In six defects' cells in r²SCAN, four k-points moved the largest isotropic coupling by at most 3%, though in three the gap closed, so a larger cell, which wasn't tried, might not hold the electron so. LAK's and HSE06's values are at r²SCAN's structure, and would differ at their own. No second code has repeated a film. Against the largest principal values at ten nuclei, of interstitial Zn in ZnSe, H in CaF₂, muonium in MgO and the radicals ZnH, GaO and InO, HSE06's median miss was 5%, with eight within 30%, which passes our bars of 15% and three quarters. r²SCAN's was 5%, and LAK's 6%. But the only Ga and In among them, in GaO and InO, were 46 and 68% too small in HSE06, 30 and 44% in r²SCAN, and 10 and 12% in LAK. We found no measured coupling of a vacancy, or in a film."], "members": [{"member": "cell 2, site 81, In 30 (4 O)", "note": "Its form is shallow in r²SCAN, and may ionise in a larger cell."}, {"member": "cell 4, site 96, In 4 (5 O)", "note": "Its form is shallow in r²SCAN, and may ionise in a larger cell.", "r²SCAN": 1382.0, "LAK": 1433.0, "HSE06": 1558.0}, {"member": "cell 5, site 113, In 50 (4 O)", "note": "Its form is shallow in r²SCAN, and may ionise in a larger cell.", "r²SCAN": 3359.0, "LAK": 3558.0, "HSE06": 3666.0}, {"member": "cell 6, site 133, In 49 (4 O)", "note": "Its form is shallow in r²SCAN, and may ionise in a larger cell. Its form lies over another that a wider search found at its site.", "r²SCAN": 4160.0, "LAK": 4354.0, "HSE06": 4424.0}, {"member": "cell 6, site 133, from a later search, In 49 (4 O)", "note": "Its form is shallow in r²SCAN, and may ionise in a larger cell. Its form lies over another that a wider search found at its site.", "r²SCAN": 3409.0, "LAK": 3497.0, "HSE06": 3600.0}, {"note": "Its form is shallow in r²SCAN, and may ionise in a larger cell. Its form is a separate and much higher structure. Its form relaxes to another structure in HSE06, and ionises."}, {"member": "cell 7, site 89, In 30 (3 O)", "note": "Its form is shallow in r²SCAN, and may ionise in a larger cell."}]}]}